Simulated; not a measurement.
{"formula": "Bi3OTe3", "space_group": "P6_3/m", "property": "band gap", "method": {"name": "HSE06, without phonons or spin–orbit coupling, but for the values that name the coupling", "program": "dft", "known_error": "In our tests HSE06 closed several narrow gaps, of up to 0.3 eV, and an optical one of 0.75 eV. A zero can also be false where the real crystal has a lower symmetry."}, "notes": ["The calculation keeps the crystal's symmetry, so it could miss a gap that needs orbitals or charges to order, or atoms to pair."], "structure": {"cell": {"a": 8.992, "c": 6.479}, "sites": [["Bi", "6h", 0.1086, 0.4019, 0.25], ["O", "2c", "1/3", "2/3", 0.25], ["Te", "6h", 0.3808, 0.296, 0.25]], "relaxed_in": "r²SCAN+rVV10", "starting_structure": "a calculated one from the Alexandria database"}, "values": {"band_gap_eV": 0.0, "band_gap_with_spin_orbit_eV": 0.0}, "ground_state": {"method": "r²SCAN+rVV10", "program": "dft", "energy_above_hull_meV_per_atom": 133, "band_gap_eV": 0.0, "band_gap_with_spin_orbit_eV": 0.0, "magnetic_order": "none"}, "notes_on_the_results": {"notes": ["When HSE06 is made self-consistent with spin–orbit coupling, there is still no gap.", "The remaining notes are on the crystal's structure and ground state.", "Spin–orbit coupling takes the ground state's density of states at the Fermi level from 0.17 to 0.25 per eV per atom."]}, "run_times": {"this_property": ["HSE06 single point with band energies (14 atoms, 45 k-points, bands at 6 k-points): 2.2 min on 16 vCPUs (AMD EPYC).", "r²SCAN+SOC single point with band energies (14 atoms, 80 k-points, with a search for the band edges over many further k-points): 3 s on one H100 GPU.", "HSE06+SOC single point with band energies (14 atoms, 45 k-points, bands at 1 k-point): 31 min on 16 vCPUs (AMD EPYC).", "r²SCAN single point, 2 runs (14 atoms): 10 s (36 k-points) and 43 s (288 k-points) on 4 vCPUs (Intel Xeon).", "r²SCAN single point with band energies (14 atoms, 150 k-points, bands at 84 k-points): 26 s on 4 vCPUs (AMD EPYC 9R05).", "Together these used 8.9 vCPU-hours and 3 s of an H100."]}}